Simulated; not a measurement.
{"formula": "KLiYF5", "space_group": "P2_1/c", "property": "point defect", "of": {"defect": "Y on Li's site"}, "method": {"name": "r²SCAN supercell at one k-point, searched from several starting structures in PBEsol, corrected for its size, and set against HSE06's band edges", "program": "VASP 6.6.1, with our DFT code for the band edges and the permittivity, and pydefect 0.10.1 for the correction"}, "notes": ["Charges from +2 to −4 were calculated, in a supercell of 96 atoms whose images lie 10.6 Å apart. There, at one mean-value k-point, away from Γ, VASP relaxed 29 defect structures with PBEsol, and then, with r²SCAN, the best at each charge that the defect held. A relaxation stops, often at its first step in the second functional, once it is predicted to gain under 4 meV more in the first or 8 meV in the second, and that gain is counted. One that runs out of steps may have up to 50 meV left. The size correction (after Kumagai and Oba) uses a static permittivity of 6.5 to 6.7 by axis.", "The remaining notes are on the crystal's structure and ground state.", "The gap of a halide in r²SCAN is typically 25 to 35% too narrow, by our tests."], "caution": "Some of these results are doubtful; see the notes after them.", "structure": {"cell": {"a": 6.447, "b": 11.697, "c": 6.269, "beta": 113.58}, "sites": [["K", "4e", 0.0551, 0.1508, 0.0408], ["Li", "4e", 0.4394, 0.745, 0.5391], ["Y", "4e", 0.3176, 0.5026, 0.18], ["F", "4e", 0.044, 0.5095, 0.8249], ["F", "4e", 0.276, 0.6966, 0.2218], ["F", "4e", 0.2908, 0.175, 0.7834], ["F", "4e", 0.3345, 0.5331, 0.549], ["F", "4e", 0.4619, 0.1058, 0.4627]], "relaxed_in": "r²SCAN", "starting_structure": "a measured one from the Crystallography Open Database"}, "values": {"host_band_gap_eV": 9.56, "stable_charges": null, "transition_levels": [{"charges": "+2/+1", "above_valence_band_eV": 7.22, "below_conduction_band_eV": 2.34}, {"charges": "+1/0", "above_valence_band_eV": 7.95, "below_conduction_band_eV": 1.62}, {"charges": "0/-1", "above_valence_band_eV": 8.76, "below_conduction_band_eV": 0.8}, {"charges": "-1/-2", "above_valence_band_eV": null, "below_conduction_band_eV": null}], "formation_energy_with_fermi_level_at_valence_band_top_eV": {"+2": -12.12, "+1": -4.89, "0": 3.06, "-1": 11.82, "-2": null}, "formation_energy_with_fermi_level_in_mid_gap_eV": -2.55, "growth_for_these_energies": {"favours_the_defect": "most", "chemical_potentials_from_elements_at_0_K_eV": {"Y": 0.0, "Li": -0.32}, "in_equilibrium_with": ["elemental K", "elemental Y", "solid KY₂F₇ from the Materials Project"]}, "opposite_growth": {"chemical_potentials_from_elements_at_0_K_eV": {"Y": -14.87, "Li": -5.25}, "in_equilibrium_with": ["F₂ gas at 1000 K and 1 bar", "solid LiF from the Materials Project", "solid K₂YF₅ from the Materials Project"], "adds_to_formation_energy_eV": 9.94}, "unpaired_electrons": {"+2": 0, "+1": 1, "0": 0, "-1": 1, "-2": 0}, "capture_of_a_carrier": {"charge_before": 1, "captures": "hole", "zero_phonon_line_eV": 7.22, "relaxation_energy_eV": 1.8, "mean_phonon_energy_meV": 45, "huang_rhys_factor": 40.2, "classical_barrier_to_nonradiative_capture_eV": 4.09, "emission_peak_if_radiative_eV": 5.42, "emission_width_at_300_K_eV": 0.8}}, "ground_state": {"method": "r²SCAN", "program": "our DFT code", "energy_above_hull_meV_per_atom": 0, "magnetic_order": "none"}, "notes_on_the_results": {"notes": ["Aligned by the mean electrostatic potential, HSE06's valence-band top lies 1.06 eV below r²SCAN's, and its conduction-band bottom 0.31 eV above r²SCAN's, whose gap is 8.19 eV with the supercell's settings. Unless it is said below, a deep level stays put while those edges move, so its depth changes by that edge's shift.", "At a charge of +2, it has 6 F at 2.13 to 2.27 Å, where Li had 4 F at 1.84 to 1.96 Å, and lies 0.3 Å off the site, and one F atom has moved 0.8 Å towards the defect's site. At a charge of +1, with one unpaired electron and 82% of the atoms' spin on two Y, it has 6 F at 2.17 to 2.34 Å, where Li had 4 F at 1.84 to 1.96 Å, and lies 0.4 Å off the site. At a charge of 0, it has 5 F at 2.13 to 2.26 Å, where Li had 4 F at 1.84 to 1.96 Å, and lies 0.3 Å off the site, and one F atom has moved 1.8 Å off its site. At a charge of −1, with one unpaired electron and 62% of the atoms' spin on two Y, it has 5 F at 2.15 to 2.36 Å, where Li had 4 F at 1.84 to 1.96 Å, and one F atom has moved 1.8 Å off its site. At a charge of −3, with one unpaired electron and 65% of the atoms' spin on two Y, it has 4 F at 2.21 to 2.39 Å, where Li had 4 F at 1.84 to 1.96 Å, and one F atom has moved 2.0 Å off its site.", "At a charge of −2 it or the atoms near it can rearrange, but the best such structure that was found misses being stable by 0.17 eV where it comes nearest: it has 5 F at 2.15 to 2.60 Å, where Li had 5 F at 1.84 to 2.58 Å, and lies 0.4 Å off the site, and one F atom has moved 1.6 Å away from the defect's site.", "At a charge of +1 the defect can capture a hole from the valence-band top, which frees 7.22 eV. The atoms then move, by 4.0 amu^½ Å in mass-weighted distance, and give 1.80 eV to phonons, so the emission peaks at 5.42 eV. Of that relaxation, 0.57 eV is the correction for the cell's size, mostly for the ions' polarisation beyond it. The motion and its forces are only those within the cell. By the forces that set off that motion, the phonons' mean energy is 45 meV, and so the Huang–Rhys factor is 40. That makes the band 0.67 eV wide at half its height in the cold, and 0.80 eV at 300 K. The two states' parabolas cross 4.1 eV up, which is the classical barrier to capture without light. Any error in HSE06's gap passes into these energies. Stiff modes rule the phonons' mean energy, so the Huang–Rhys factor is a lower bound. The hole is taken from its band's edge, though by this method it first traps itself in this crystal, by 2.01 eV, which would lower the zero-phonon line by as much. In our tests in GaN, this method's emission peaks were 0.15 to 0.9 eV too low.", "At a charge of −3, but for the move of the conduction-band bottom to HSE06's, electrons are bound hardly more deeply than in the perfect crystal, if at all, and may lie on the host. So that charge isn't counted. The closed shell at a charge of −2 came out unstable beside a stable open one, from whose structure it wasn't started. So a lower form or spin of it may have been missed, and its energy and levels aren't settled. Whether a charge more negative than −2 is stable isn't known, since that turns on an energy that this method can't give.", "These numbers aren't settled, and are only for information. The charges that came out stable are +2, +1, 0, −1 and −3. With the Fermi level at the valence-band top, the formation energy came out at 21.24 eV at a charge of −2, 30.32 eV at −3 and 40.55 eV at −4. Counted from the valence-band top, the runs put the level (−1/−3) at 9.25 eV.", "F₂ is taken as no richer than at 1000 K and 1 bar, and all else is at 0 K. With the Fermi level less than 6.06 eV above the valence-band top its energy is below zero, so it would form until it had pushed the Fermi level back.", "By this method, the last electron at a charge of −1 is bound hardly more deeply, if at all, than one that traps itself in the perfect crystal, which gains 0.84 eV with its self-interaction avoided. So it may belong or pass to the host, and that charge may not be stable. This Y has its usual valence at a charge of +2, so at −3 the last electrons may be trapped on the host's atoms beside it. Only the nearest neighbours are listed, so longer bonds may be left out. Where Y has a partly filled d shell, its levels are less sure, since r²SCAN misplaces such a shell. HSE06 often makes so wide a gap too narrow, by a few tenths of an eV or, in the widest, by over 2 eV, so levels may lie further from one edge or both than is given, and one just inside the true gap may be missed. The edges' error also passes into the formation energies of charged states, and of those with a shallow or localised carrier."], "on_the_method": {"known_error": "This sort of defect wasn't checked systematically, but donors' levels deeper than 0.1 eV were 0.4 eV from measured ones on average, and anion vacancies' 0.6 eV; formation energies were 0.5 eV off for Schottky and Frenkel pairs, nearly all in halides, and a like calculation of neutral oxygen vacancies was 0.8 eV off."}}, "run_times": {"this_property": ["Our DFT code, r²SCAN single point (32 atoms, 24 k-points): 24 s on 4 vCPUs (Intel Xeon).", "Our DFT code, HSE06 single point with band energies (32 atoms, 12 k-points, bands at 3 k-points): 2.0 min on 16 vCPUs (Intel Xeon).", "Our DFT code, r²SCAN single point with band energies (32 atoms, 48 k-points, bands at 4 k-points): 14 s on 16 vCPUs (Intel Xeon).", "Our DFT code, r²SCAN DFPT Γ-point phonons, permittivity and Born charges with their ground state (32 atoms, 24 k-points, further k-points of its own for the field's response): 87 s on 16 vCPUs (AMD EPYC).", "pydefect, finite-size charge corrections, 35 runs: 2 to 4 s each on 4 vCPUs, summing to 88 s.", "Its runs, timed or not, include those on the perfect crystal, and any on an element, but not those behind its hull of competing phases."]}}